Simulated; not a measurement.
{"formula": "NaCuPd2F8", "space_group": "C2/m", "property": "relaxed structure and formation energy", "method": {"name": "r²SCAN+U (U = 3 eV on Cu)", "program": "dft", "known_error": "On oxides, oxysalts and halides of mono- and divalent Cu in our tests, each left out of the fit of its elements' energies, it missed measured formation enthalpies by 0.02 eV per atom on average. Its competing phases and elements may have used any of our builds. Put on one zero, their energies agreed within 0.13 meV per atom in nine of ten, but about one magnetic run in fifty ended in another state."}, "notes": ["A learned potential took the relaxation's first steps, and DFT finished it. No distortion of lower symmetry was looked for, except any that an order of spins or orbitals brings, so the crystal may be unstable against one.", "The hull is built from a list of measured and predicted phases of these elements, in the same method. Most of those were relaxed by a learned potential and then loosely by DFT, which in a few left the potential's cell as it was.", "The energies of the metals with a U, and of O₂, F₂ and Cl₂, each have a shift that is fitted to measured formation enthalpies.", "A label such as F1 counts that element's sites, in the structure's order.", "The formation energy is relative to bcc Na, Cu's fitted energy, fcc Pd (ferromagnetic in r²SCAN, unlike the real metal; the moments lower that metal by about 10 meV per Pd atom) and F₂'s fitted energy.", "Our list of phases has no other structure of this formula, so none was compared.", "Its gap is called direct or indirect in the zone of the magnetic cell, which is twice as large as the crystal's primitive cell and folds its bands.", "r²SCAN+U can choose the wrong magnetic order, or give one to a crystal that really has none.", "Where Cu is beyond divalent, the gap and the moments can be false: r²SCAN with a U gave both to LaCuO₃, whose films are paramagnetic metals (Wang et al., arXiv:2504.07369, 2025)."], "caution": "Some of these results are doubtful; see the notes after them.", "structure": {"cell": {"a": 6.785, "b": 6.54, "c": 7.034, "beta": 94.92}, "sites": [["Na", "2a", 0, 0, 0], ["Cu", "2c", 0, 0, 0.5], ["Pd", "4i", 0.4869, 0, 0.7431], ["F", "4i", 0.2823, 0, 0.5184], ["F", "4i", 0.3231, 0, 0.0335], ["F", "8j", 0.0057, 0.1999, 0.2669]], "relaxed_in": "r²SCAN+U (U = 3 eV on Cu)", "before_relaxation": {"source": "a calculated one from the Alexandria database", "space_group": "C2/m", "cell": {"a": 7.022, "b": 6.715, "c": 6.887, "beta": 93.47}, "sites": [["Na", "2a", 0, 0, 0], ["Cu", "2c", 0, 0, 0.5], ["Pd", "4i", 0.494, 0, 0.741], ["F", "4i", 0.2953, 0, 0.511], ["F", "4i", 0.3249, 0, 0.0209], ["F", "8j", 0.0007, 0.1995, 0.2749]]}}, "values": {"formation_energy_eV_per_atom": -1.798, "energy_above_hull_meV_per_atom": 58, "band_gap_eV": 0.39, "gap_is_direct": false, "least_direct_gap_eV": 0.46, "density_g_per_cm3": 4.82, "volume_Å3_per_atom": 12.96, "magnetic_order": "antiferromagnetic", "kind_of_order_is_decided_in_this_method": true, "net_moment_μB_per_formula_unit": 0.0, "dimensions_of_bonding": 3, "is_polar": false, "nearest_neighbours_Å": {"Cu–F": 1.91, "Pd–F": 1.95, "Na–F": 2.18}, "neighbours": {"Na": "6 F (2 at 2.18 and 4 at 2.29 Å) [NaF₆ octahedron, angles 70 to 110°]", "Cu": "6 F (2 at 1.91 and 4 at 2.10 Å) [CuF₆ octahedron, angles 77 to 103°]", "Pd": "6 F (4 at 1.95 to 2.01 and 2 at 2.41 to 2.52 Å)", "F1": "1 Cu at 1.91 Å and 2 Pd at 2.01 and 2.52 Å", "F2": "2 Pd at 1.95 and 2.41 Å and 1 Na at 2.18 Å", "F3": "1 Pd at 1.96 Å, 1 Cu at 2.10 Å and 1 Na at 2.29 Å"}, "shortest_distances_of_other_pairs_Å": {"Pd–Pd": 3.44, "Na–Cu": 3.52, "Cu–Pd": 3.59, "Na–Pd": 3.73}, "lowest_mixture_of_other_formulas": [{"formula": "PdF2", "space_group": "Pa-3", "share_of_atoms": 0.375, "formation_energy_eV_per_atom": -1.426, "structure_is_from": "the Materials Project"}, {"formula": "Na2PdF6", "space_group": "P321", "share_of_atoms": 0.375, "formation_energy_eV_per_atom": -2.27, "structure_is_from": "the Materials Project"}, {"formula": "CuF2", "space_group": "P2_1/c", "share_of_atoms": 0.25, "formation_energy_eV_per_atom": -1.878, "structure_is_from": "the Materials Project"}], "energy_above_that_mixture_meV_per_atom": 58}, "notes_on_the_results": {"notes": ["Through its 6 F, Na shares edges with 2 Cu, and corners with 8 Pd. Through its 6 F, Cu shares edges with 2 Na, and corners with 8 Pd. Through its 6 F, Pd shares edges with 2 Pd, and corners with 4 Na and 4 Cu.", "The PdF₂ in the mixture lies 2 meV per atom below its usual form, which is in space group P4_2/mnm (COD 2310524).", "Occupations of the d shells' natural orbitals, out of 1 for each spin, with U = 3 eV on Cu: Cu, majority 1.00, 0.99 × 4 and minority 1.00 × 2, 0.99 × 2, 0.21.", "The electrons with a U may settle in several states, and this is the lowest that a search found in this cell.", "The crystal has moments on Pd, which has no U, and in our tests on such compounds the gap in r²SCAN+U was typically a third of HSE06's."]}, "run_times": {"relaxation_and_ground_state": ["The learned potential PET-MAD, first guess at the structure, which DFT may not use (12 atoms): 13 s on 4 vCPUs (Intel Xeon).", "r²SCAN+U single point, 10 runs: from 10 s (12 atoms, 108 k-points, light settings) to 30 s (24 atoms, 16 k-points, spin-polarised, light settings) on 4 vCPUs (Intel Xeon), summing to 3.6 min.", "r²SCAN+U single point, 14 runs (spin-polarised): from 10 s (24 atoms, 54 k-points, light settings) to 48 s (24 atoms, 128 k-points) on 16 vCPUs (Intel Xeon), summing to 4.5 min.", "r²SCAN+U search for the lowest filling of the orbitals, 2 runs (spin-polarised, light settings): 32 s (24 atoms, 12 k-points) and 48 s (12 atoms, 18 k-points) on 4 vCPUs (Intel Xeon).", "r²SCAN+U relaxation (12 atoms, 256 k-points, spin-polarised, 7 steps): 39 s on 16 vCPUs (Intel Xeon).", "r²SCAN+U single point with band energies, 2 runs (24 atoms, 128 k-points, spin-polarised): 36 s (bands at 214 k-points) and 62 s (bands at 45 k-points) on 16 vCPUs.", "Together these used 2.1 vCPU-hours."]}}